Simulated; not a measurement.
{"material": "rutile TiO₂ with 2 La for Ti and 1 O vacancy in 8 formula units, in the lowest arrangement found, as a (001) film at 0% biaxial strain", "wanted": "its permittivity, soft modes and gap, as a capacitor's dielectric", "series": ["rutile TiO₂ with 2 M for Ti and 1 O vacancy in 8 formula units, in the lowest arrangement found, as a (001) film at 0% biaxial strain: M changes", "rutile TiO₂ with 2 La for Ti and 1 O vacancy in 8 formula units, in the lowest arrangement found, as a (hkl) film at 0% biaxial strain: the film's plane changes", "rutile TiO₂ with 2 La for Ti and 1 O vacancy in 8 formula units, in the lowest arrangement found, as a (001) film under biaxial strain: the strain changes"], "method": "Plane-wave PAW DFT in VASP 6.6.1 (a patched build, r10), at 0 K and without spin, in a neutral periodic cell, Ti₆La₂O₁₅. It has a cutoff of 600 eV, mostly the GW potentials, a correction for Pulay stress, and 16 k-points, moved a quarter of a step off Γ. The learned potential PET-MAD relaxed all 16 distinct arrangements of the added and missing atoms, and the film keeps the stress-free cell's. It then searched for distortions from 33 shaken starts, and PBEsol relaxed its lowest minimum. The arrangements had two searches, of which the second and longer favoured symmetric ones, and replaced the first only if PBEsol put it 3 meV per formula unit lower. Each functional relaxed the atoms and the lattice itself, and went on downhill wherever a vibration at Γ was unstable, alone or with a strain, whose stiffness was taken from the learned potential. So only distortions with this cell's period were tried. The film is a bulk cell with no surfaces, which can stretch and shear out of its plane. Its strain is counted from the stress-free cell's lattice in the same functional, with the shear that its dopants' order gives it, and is positive in tension. Force constants are by central differences: along all 66 directions in PBEsol, and along the soft and polar ones (24 in r²SCAN+rVV10 and 20 in the LDA) in the others, with PBEsol's between the rest. Optical permittivities and Born charges are by perturbation theory, which VASP doesn't have for meta-GGAs. So each permittivity that is labelled r²SCAN+rVV10 has that functional's structure and forces, but PBEsol's optical part and Born charges on that structure. For fields of 1 MV/cm, the atoms are relaxed at fixed strain under the field's forces on their zero-field Born charges, with the symmetry that the field leaves. Gaps are on a finer mesh through Γ. A hybrid's is for the r²SCAN+rVV10 structure, as PBEsol's gap there plus the hybrid's change from it on a coarse mesh. The dielectric-dependent hybrid is PBE0 with its share of exact exchange set to 1 over PBEsol's mean optical permittivity there.", "definitions": "Permittivities are relative and at fixed strain, for one domain with classical ions at 0 K, and have no part from moving walls, hopping defects or carriers. a, b and c are the conventional axes of the ideal rutile structure, as this cell deforms them. Where it shears them, values along a, b and c are along the three perpendicular directions that lie nearest to them. A mean is a third of the trace. A numerical range is for every force constant being 0.1 eV/Å² stiffer or softer, and a permittivity is given as over a value where a direction that carries a dipole is too flat to resolve. The permittivity between two fields is the change in electric displacement over the change in field, each applied to the relaxed cell. An axis's soft mode is the lowest transverse vibration that gives at least a tenth of the ions' permittivity along it, or else the one that gives most. Where several give about a tenth, a slight change in the forces can change which that is. Even with no strain, a film's plane can split equal vibrations, and so their share. A negative frequency is an imaginary one. A polar distortion is one that allows a polarisation which the ions on their ideal sites wouldn't, and may be only a dopant's off-centring. Shifts are from the nearest ideal sites, less the anions' mean shift. Their polarisation has no part from the electrons, and includes that of the atoms that move around a dopant or vacancy, which isn't ferroelectricity. Space groups hold within 0.012 Å, and coordinations are Hoppe's effective ones. A cell's framework is the bonds of the cations on Ti's sites, up to 1.3 times each one's mean length. The cell counts as its phase while it keeps most of the ideal framework's bonds, gains few others, and keeps roughly its shape, so it may be tilted, distorted, or rebuilt around a dopant.", "known_errors": ["Against measurements, where the first method is judged by marks that were set beforehand. In these checks alone, a cell with any polar distortion counts as having a 1/ε of 0, since none of the measured crystals is ferroelectric.", "1/ε of rutile, anatase, SnO₂ and GeO₂ at room temperature, in r²SCAN+rVV10, PBEsol and the LDA: 7 values are off by a mean 27%, 31% and 21%, or with signs −23%, −31% and −19% (mark 20%). That misses.", "1/ε of rutile, titanates and BaZrO₃ under 50 K, in r²SCAN+rVV10, PBEsol and the LDA: 6 values are off by a mean 32%, 49% and 31%, or with signs −27%, −49% and −2.7% (mark 20%). That misses.", "1/ε between undoped oxides or their axes, in r²SCAN+rVV10, PBEsol and the LDA: 20 changes are off by 23%, 24% and 26% of their mean size (mark 50%); the sign is right in 20, 20 and 20 of 20 (mark 80%). That passes. Scored again afterwards, with each polar cell's own permittivity: 20 changes are off by 24%, 26% and 26% of their mean size; the sign is right in 20, 19 and 20 of 20.", "1/ε with doping or alloying, in rutile, perovskites and MgO, where Al in rutile has only a sign, in r²SCAN+rVV10, PBEsol and the LDA: 7 changes are off by 132%, 122% and 136% of their mean size (mark 50%); the sign is right in 8, 5 and 7 of 10 (mark 80%). That misses. Scored again afterwards, with each polar cell's own permittivity: 7 changes are off by 62%, 72% and 63% of their mean size; the sign is right in 8, 6 and 7 of 10.", "Anatase's soft mode under strain, with no measurement on strained rutile, in r²SCAN+rVV10, PBEsol and the LDA: 3 changes are off by 113%, 121% and 62% of their mean size (mark 50%); the sign is right in 3, 3 and 3 of 3 (mark 100%). That misses.", "SrTiO₃'s permittivity between ±1 MV/cm at room temperature, from a fit that is probably extrapolated, and which of two directions in rutile a field lowers more, in r²SCAN+rVV10, PBEsol and the LDA: 1 value is off by 39%, 54% and 17%, or with signs 39%, 54% and 17% (mark 30%); the sign is right in 1, 1 and 1 of 1 (mark 100%). That misses.", "Undoped oxides' soft modes at room temperature, in r²SCAN+rVV10, PBEsol and the LDA: 11 values are off by a mean 17%, 27% and 15%, or with signs −14%, −27% and −9% (mark 15%). That misses.", "Lattice constants from rutile to RuO₂, IrO₂ and SnO₂, in r²SCAN+rVV10, PBEsol and the LDA: 6 changes are off by 10%, 17% and 16% of their mean size (mark 20%); the sign is right in 6, 6 and 6 of 6 (mark 100%). That passes.", "Undoped oxides' lattice constants at room temperature, in r²SCAN+rVV10, PBEsol and the LDA: 12 values are off by a mean 0.2%, 0.3% and 1.2%, or with signs −0.2%, −0.3% and −1.2% (mark 0.5%). That passes.", "Undoped oxides' optical permittivity, which for the first method is PBEsol's on its structure, in r²SCAN+rVV10, PBEsol and the LDA: 7 values are off by a mean 15%, 16% and 15%, or with signs 15%, 16% and 15% (mark 10%). That misses.", "Undoped oxides' gaps, mostly optical ones, in HSE06, the dielectric-dependent hybrid, r²SCAN+rVV10, PBEsol and the LDA: 18 values are off by a mean 8%, 6%, 29%, 42% and 40%, or with signs −2.6%, 3.0%, −29%, −42% and −40% (mark 10%); 11 changes are off by 38%, 20%, 38%, 48% and 43% of their mean size (mark 50%); the sign is right in 10, 11, 10, 9 and 10 of 11 (mark 80%). That passes.", "Undoped rutile TiO₂ is much too soft here. Its permittivity in r²SCAN+rVV10 is about 270 along a and 440 along c, against a measured 90 and 167 at room temperature, and 115 and 251 at 4 K (Samara and Peercy). So it probably turns polar too readily with strain or dopants. In PBEsol even the stress-free crystal distorts, by its vibration at (½, ½, ¼), which the real one doesn't.", "A ferroelectric cell's permittivity is that of one frozen domain. So a dopant or strain that makes it more polar can lower it here, and yet raise it at room temperature, by bringing the Curie point nearer. No such permittivity has a check against measurements.", "A finer k-mesh moved a soft mode's force constant by up to 0.1 eV/Å² in rutile, anatase and SrTiO₃, which is about 3% of a permittivity of 100, and 30% of one of 1,000. Equivalent axes can differ by as much. Four cases were repeated whole on finer meshes, which moved their gaps by under 1%.", "In the first 63 repeats in Quantum ESPRESSO, with other potentials, PBEsol's 1/ε differed by a median 3%. Soft crystals differed more: KTaO₃'s permittivity was about 330 here and 2,500 there, and BaO's 109 and 75.", "A doped cell is one arrangement, and not an average over them. So the arrangement, and the cell's shape, can decide the sign of a change, and of a trend with the share.", "The learned potential slightly favours polar forms. Of the first 135 cells that were searched again from another seed, two ended lower, by 1 and 4 meV per formula unit. "], "static_permittivity_normal_to_the_film": {"r²SCAN+rVV10": 25.0, "PBEsol": 33.4, "LDA": 24.8}, "static_permittivity_along_a_b_c": {"r²SCAN+rVV10": [23.4, 22.7, 25.2], "PBEsol": [24.3, 23.6, 33.7], "LDA": [22.2, 21.5, 24.9]}, "mean_static_permittivity": {"r²SCAN+rVV10": 23.8, "PBEsol": 27.2, "LDA": 22.9}, "principal_static_permittivities": {"r²SCAN+rVV10": [13.7, 25.6, 32.0], "PBEsol": [13.6, 33.6, 34.4], "LDA": [13.3, 25.2, 30.1]}, "optical_permittivity_along_a_b_c": {"PBEsol on the r²SCAN+rVV10 structure": [5.05, 4.95, 5.43], "PBEsol": [5.03, 4.95, 5.47], "LDA": [5.13, 5.01, 5.51]}, "normal to the film": {"static_permittivity's_numerical_range": {"r²SCAN+rVV10": [24.6, 25.4], "PBEsol": [32.5, 34.5], "LDA": [24.4, 25.2]}, "permittivity_between_fields_of_±1_MV_per_cm": {"r²SCAN+rVV10": 24.9, "PBEsol": 33.3, "LDA": 24.8}, "polarisation_gained_in_each_field_uC_per_cm2": {"r²SCAN+rVV10": [2.11, 2.13], "PBEsol": [2.78, 2.94], "LDA": [2.08, 2.13]}, "energy_stored_in_each_field_J_per_cm3": {"r²SCAN+rVV10": [1.05, 1.07], "PBEsol": [1.37, 1.48], "LDA": [1.03, 1.07]}}, "soft_mode_along_a_b_c_per_cm": {"r²SCAN+rVV10": [221, 182, 208], "PBEsol": [226, 180, 119], "LDA": [227, 180, 356]}, "its_share_of_the_ions'_permittivity": {"r²SCAN+rVV10": [0.1, 0.13, 0.12], "PBEsol": [0.12, 0.12, 0.11], "LDA": [0.14, 0.14, 0.12]}, "the_cell's_lowest_and_highest_optical_vibration_per_cm": {"PBEsol": [86, 837]}, "gap_eV": {"r²SCAN+rVV10": 3.07, "PBEsol": 2.65, "LDA": 2.65, "HSE06": 4.32, "dielectric-dependent hybrid": 4.54}, "dielectric-dependent_hybrid's_share_of_exact_exchange": 0.195, "space_group": {"r²SCAN+rVV10": "P1, with a polar distortion", "PBEsol": "P1, with a polar distortion", "LDA": "P1, with a polar distortion"}, "a_b_c_A": {"r²SCAN+rVV10": [5.064, 5.003, 3.116], "PBEsol": [5.124, 5.105, 3.043], "LDA": [5.042, 4.974, 3.06]}, "angles_deg": {"r²SCAN+rVV10": [85.4, 85.8, 78.1], "PBEsol": [86.2, 86.1, 76.5], "LDA": [85.5, 85.7, 77.7]}, "volume_per_formula_unit_A3": {"r²SCAN+rVV10": 38.43, "PBEsol": 38.57, "LDA": 37.31}, "mean_polar_shift_of_Ti_along_a_b_c_A": {"r²SCAN+rVV10": [0.021, 0.028, 0.057], "PBEsol": [0.031, 0.04, 0.027], "LDA": [0.023, 0.033, 0.047]}, "polarisation_of_the_ions'_shifts_by_formal_charges_uC_per_cm2": {"r²SCAN+rVV10": 8.8, "PBEsol": 6.1, "LDA": 7.9}, "as_a_film": {"normal_along_a_b_c": [-0.03, -0.04, 1.0], "mean_stress_in_the_plane_GPa": {"r²SCAN+rVV10": 0.0, "PBEsol": 0.0, "LDA": 0.0}, "energy_over_the_stress-free_cell_meV_per_formula_unit": {"r²SCAN+rVV10": 0.0, "PBEsol": 0.0, "LDA": 0.0}}, "what_explains_them_in_r²SCAN+rVV10": {"by_element": {"Ti": {"mean_bond_A": 1.895, "shortest_bond_A": 1.73, "coordination": 4.8, "largest_shift_A": 0.75, "mean_PBEsol_born_charge_along_a_b_c_e": [4.81, 4.7, 5.52]}, "La": {"mean_bond_A": 2.414, "shortest_bond_A": 2.313, "coordination": 5.9, "largest_shift_A": 0.79, "mean_PBEsol_born_charge_along_a_b_c_e": [4.4, 4.2, 4.65]}, "O": {"largest_shift_A": 0.77, "mean_PBEsol_born_charge_along_a_b_c_e": [-2.51, -2.44, -2.83]}}, "framework's_bonds": {"ideal": 45, "lost": 3, "new": 4}, "cations_on_the_sites_beside_each_anion_vacancy": ["La Ti Ti"], "valence_edge": {"over_the_mean_potential_at_the_oxygen_cores_eV": 122.25, "elements'_shares": {"O": 0.96}}, "conduction_edge": {"over_the_mean_potential_at_the_oxygen_cores_eV": 125.32, "elements'_shares": {"Ti": 0.89, "O": 0.1}}}, "changes": {"from": "rutile TiO₂ with 2 La for Ti and 1 O vacancy in 8 formula units, in the lowest arrangement found, stress-free", "1000 over the mean static permittivity": {"r²SCAN+rVV10": 0.0, "PBEsol": 0.0, "LDA": 0.0, "methods_agree_on_the_sign": "too close to tell"}, "the gap, in eV": {"r²SCAN+rVV10": 0.0, "PBEsol": 0.0, "LDA": 0.0, "HSE06": 0.0, "dielectric-dependent hybrid": 0.0, "methods_agree_on_the_sign": "too close to tell"}}, "second_code": {"method": "PBEsol in Quantum ESPRESSO 7.5, with PseudoDojo's norm-conserving potentials at 100 Ry, on VASP's PBEsol structure and k-points. It has its own optical permittivity, Born charges and forces, with the ions free only along VASP's responses to fields. A negative inverse means that this structure is unstable there.", "1000_over_each_principal_static_permittivity": {"VASP": [29.1, 29.8, 73.4], "Quantum ESPRESSO": [29.3, 30.2, 73.8]}, "mean_optical_permittivity": {"VASP": 5.15, "Quantum ESPRESSO": 5.1}, "its_pressure_less_VASP's_GPa": -0.3}, "r²SCAN+rVV10_structure": {"cell_A": [[5.555, 5.492, 0.376], [4.513, -4.452, -0.018], [-5.247, -0.757, -6.403]], "fractional_positions": {"Ti": "0.4280 0.8933 0.7861; 0.1129 0.6240 0.2482; 0.8208 0.3458 0.6999; 0.1679 0.2638 0.5226; 0.6456 0.1152 0.2273; 0.5820 0.4877 0.9813", "La": "0.0892 0.9892 0.0398; 0.6308 0.7519 0.4489", "O": "0.3740 0.1840 0.7514; 0.3699 0.5696 0.7554; 0.3828 0.7526 0.5206; 0.1110 0.3544 0.3096; 0.0905 0.9405 0.3208; 0.2155 0.6010 0.1051; 0.9036 0.0995 0.7597; 0.8528 0.6477 0.7286; 0.5682 0.1767 0.4324; 0.9343 0.2699 0.5181; 0.6442 0.4057 0.2022; 0.3612 0.9985 0.9905; 0.6963 0.0013 0.9923; 0.6592 0.8009 0.1949; 0.8046 0.4766 0.9645"}}, "notes_on_the_results": {"doubts": ["The rutile cell is partly rebuilt, since its framework has 4 bonds that the ideal phase lacks."]}, "run_times": ["a search with the learned potential PET-MAD, 2 runs (23 atoms): 74 to 201 s each on 16 vCPUs (AMD EPYC, Intel Xeon).", "a search with the learned potential PET-MAD (23 atoms): 146 s on 32 vCPUs (Intel Xeon).", "PBEsol permittivity and Born charges by perturbation theory in Quantum ESPRESSO (23 atoms): 4,937 s on 16 vCPUs (AMD EPYC).", "PBEsol forces on displaced atoms in Quantum ESPRESSO, 3 runs (23 atoms): 1,212 to 1,274 s each on 16 vCPUs (AMD EPYC).", "a relaxation with the learned potential PET-MAD (23 atoms): 42 s on 8 vCPUs (Intel Xeon)."]}